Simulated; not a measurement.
{"material": "amorphous Hf₀.₈Al₀.₂O₁.₉ on Si₃Ge", "family": "amorphous insulators on silicon, germanium and other cubic channels", "design": {"channel": "Si3Ge", "host": "Hf", "guest": "Al", "share": 0.2, "nitrogen": 0}, "what": "one periodic stack of amorphous Hf₀.₈Al₀.₂O₁.₉ and Si₃Ge(001), with two interfaces", "formula": "Al8Hf32Ge24O92Si64", "method": "A stack is periodic, with two abrupt interfaces on Si₃Ge(001), and has no native oxide, interlayer, hydrogen or fixed charge. The insulator has just enough extra anions to take the electrons of the faces' cut bonds. The channel is an unstrained, ordered cell of eight atoms, and not a random alloy. The insulator was melted and quenched between the faces by the learned potential PET-MAD, with every mass set to 25 u, under restraints that keep the channel whole, its back bonds free of anions, the anions apart and the film unpolarised. Then r²SCAN relaxed it for up to about eight steps at one k-point, with the channel's inner planes held, and lined up the two sides by the potentials at their atoms. The insulator's edges are medians over 6 cells of the glass alone, which PET-MAD quenched and r²SCAN relaxed. They are from PBE0 with 1/ε∞ of exact exchange, in one snapshot of PET-MAD's zero-point and 300 K vibrations. The channel's edges are HSE06's at r²SCAN's lattice, with the valence edge raised as spin–orbit coupling raises r²SCAN's. The code is our DFT code, but for the channel's lattice and spin–orbit shift and the glass's ε∞, which are VASP's.", "check_against_measurements": {"summary": "This method failed its check, against internal photoemission from one group on 12 channels and photoemission from seven groups on silicon. Between channels, a change in the insulator's conduction edge over the channel's valence edge was 0.68 eV off (root mean square), where 0.5 was allowed and predicting no change gives 0.70. A change of insulator was 0.69 eV off for electrons, against 0.64, and 0.87 for holes, against 0.92. Without silica, both were about twice as far off as predicting no change. Against internal photoemission, the conduction edges of insulators other than silica lay 0.5 eV too low on silicon, on average, and 0.5 eV too high on germanium. Barriers for holes were 0.7 eV too high on average, and Al₂O₃'s and HfO₂'s on silicon 0.9 to 2.3 eV too high. Nine of the alloy channels weren't compared, SiGe among them. The channel's gap, which the barrier for electrons subtracts, is unchecked, as are the density, the permittivity and the bonds.", "properties": {}}, "caveats": ["The potential feels no long-range field, and it sets where the ions near the interface end up, and so the interface's dipole. Melting eight pairs again in r²SCAN moved their mean barriers by up to 0.7 eV, and the standard errors leave that out.", "A stack has a gap if r²SCAN gives it over 0.3 eV at its one k-point. The others are averaged in, and the mean is unsound if they are the majority.", "By our own rule, a cell is partly crystallised if its cations' strongest Bragg peak is over half a perfect crystal's. Glassy ones have 0.15 to 0.4 of it, and some lie between.", "The hybrid's gaps of these glasses can miss those of real films by about 2 eV either way. Silica's is 9.9 eV against a measured 8.9 (Afanas'ev and Stesmans, 2000)."], "against_photoemission": "This very pair wasn't compared. In the check's HfO₂ on Si, the insulator's conduction edge over the channel's valence edge is 0.65 eV below the median of 3 series of measurements (whose values span 0.1 eV), and the barrier for holes is 1.12 eV above the median of 6 series of measurements (whose values span 0.6 eV). In the check's Hf₀.₉Si₀.₁O₂ on Si, the insulator's conduction edge over the channel's valence edge is 0.25 eV below one group's measured value, and the barrier for holes is 0.63 eV above one group's measured value. This design may miss by another amount.", "this_stack": {"electron_barrier_ev": 1.764, "hole_barrier_ev": 3.711, "r2scan_gap_at_one_k_point_ev": 1.006}, "mean_of_all_stacks": {"electron_barrier_ev": 1.538, "hole_barrier_ev": 3.936, "percent_with_a_gap": 100.0}, "partly_crystallised": false, "strongest_bragg_peak_of_the_cations": 0.205, "mean_atom_of_the_channel_faces": {"bonds_to_insulator_anions": 2.125, "bonds_to_insulator_cations": 0.062, "bonds_along_the_face": 0.0, "share_with_under_four_bonds": 0.062}, "largest_force_left_ev_angstrom": 0.071, "quench_ps": 13.8, "structure_from_learned_potential": {"lattice_angstrom": [[10.99, 0.0, 0.0], [0.0, 10.99, 0.0], [0.0, 0.0, 29.978]], "sites_fractional": [["Si", 0.0266, 0.0012, 0.4606], ["Si", 0.2193, 0.2214, 0.4614], ["Si", 0.0329, 0.5077, 0.4597], ["Si", 0.2442, 0.7108, 0.4679], ["Si", 0.5172, 0.0302, 0.4601], ["Si", 0.7458, 0.2106, 0.4647], ["Si", 0.5373, 0.5219, 0.4596], ["Si", 0.738, 0.7293, 0.4599], ["Ge", 0.1271, 0.368, 0.4119], ["Si", 0.3775, 0.1335, 0.4146], ["Ge", 0.1384, 0.8593, 0.4182], ["Si", 0.386, 0.622, 0.4161], ["Ge", 0.6384, 0.3659, 0.4185], ["Si", 0.8825, 0.1127, 0.4153], ["Ge", 0.6197, 0.8718, 0.4172], ["Si", 0.883, 0.6208, 0.4165], ["Si", 0.9962, 0.2448, 0.3674], ["Ge", 0.2529, 0.999, 0.369], ["Si", 0.0027, 0.7481, 0.369], ["Ge", 0.2566, 0.5007, 0.3676], ["Si", 0.5028, 0.255, 0.3684], ["Ge", 0.7489, 0.9967, 0.3682], ["Si", 0.4975, 0.751, 0.368], ["Ge", 0.7552, 0.4984, 0.3687], ["Si", 0.1236, 0.1264, 0.3208], ["Si", 0.3764, 0.3736, 0.3208], ["Si", 0.1236, 0.6264, 0.3208], ["Si", 0.3764, 0.8736, 0.3208], ["Si", 0.6236, 0.1264, 0.3208], ["Si", 0.8764, 0.3736, 0.3208], ["Si", 0.6236, 0.6264, 0.3208], ["Si", 0.8764, 0.8736, 0.3208], ["Si", 0.9986, 0.0014, 0.276], ["Si", 0.2514, 0.2486, 0.276], ["Si", 0.9986, 0.5014, 0.276], ["Si", 0.2514, 0.7486, 0.276], ["Si", 0.4986, 0.0014, 0.276], ["Si", 0.7514, 0.2486, 0.276], ["Si", 0.4986, 0.5014, 0.276], ["Si", 0.7514, 0.7486, 0.276], ["Ge", 0.1236, 0.3736, 0.2301], ["Si", 0.3764, 0.1264, 0.2301], ["Ge", 0.1236, 0.8736, 0.2301], ["Si", 0.3764, 0.6264, 0.2301], ["Ge", 0.6236, 0.3736, 0.2301], ["Si", 0.8764, 0.1264, 0.2301], ["Ge", 0.6236, 0.8736, 0.2301], ["Si", 0.8764, 0.6264, 0.2301], ["Si", 0.9986, 0.2486, 0.1833], ["Ge", 0.2514, 0.0014, 0.1833], ["Si", 0.9986, 0.7486, 0.1833], ["Ge", 0.2514, 0.5014, 0.1833], ["Si", 0.4986, 0.2486, 0.1833], ["Ge", 0.7514, 0.0014, 0.1833], ["Si", 0.4986, 0.7486, 0.1833], ["Ge", 0.7514, 0.5014, 0.1833], ["Si", 0.1236, 0.1264, 0.1375], ["Si", 0.3764, 0.3736, 0.1375], ["Si", 0.1236, 0.6264, 0.1375], ["Si", 0.3764, 0.8736, 0.1375], ["Si", 0.6236, 0.1264, 0.1375], ["Si", 0.8764, 0.3736, 0.1375], ["Si", 0.6236, 0.6264, 0.1375], ["Si", 0.8764, 0.8736, 0.1375], ["Si", 0.9994, 0.0036, 0.0909], ["Si", 0.2501, 0.2459, 0.095], ["Si", 0.0002, 0.5017, 0.0912], ["Si", 0.2489, 0.749, 0.0905], ["Si", 0.503, 0.9985, 0.0937], ["Si", 0.7531, 0.2467, 0.0914], ["Si", 0.4972, 0.5037, 0.0941], ["Si", 0.7564, 0.7486, 0.0902], ["Ge", 0.1119, 0.3515, 0.0491], ["Si", 0.3809, 0.1276, 0.0513], ["Ge", 0.1257, 0.8791, 0.0417], ["Si", 0.3861, 0.6328, 0.0466], ["Ge", 0.6197, 0.3744, 0.0488], ["Si", 0.8942, 0.1429, 0.0434], ["Ge", 0.6132, 0.8655, 0.0455], ["Si", 0.8988, 0.641, 0.0417], ["Si", 0.0578, 0.2037, 0.983], ["Ge", 0.2814, 0.9941, 0.9982], ["Si", 0.9863, 0.8059, 0.9841], ["Ge", 0.2444, 0.4911, 0.0107], ["Si", 0.4648, 0.2771, 0.0052], ["Ge", 0.7532, 0.0064, 0.0057], ["Si", 0.5346, 0.7148, 0.9874], ["Ge", 0.7548, 0.5087, 0.0079], ["Hf", 0.8219, 0.1443, 0.5732], ["Hf", 0.1254, 0.0323, 0.6257], ["Al", 0.2889, 0.8178, 0.8061], ["O", 0.1002, 0.3169, 0.9497], ["O", 0.8738, 0.5399, 0.7419], ["O", 0.6329, 0.7832, 0.7031], ["O", 0.4403, 0.021, 0.5073], ["O", 0.6644, 0.2678, 0.7248], ["O", 0.7949, 0.9714, 0.5756], ["O", 0.0583, 0.8512, 0.9368], ["O", 0.1075, 0.1777, 0.801], ["O", 0.2903, 0.4629, 0.6681], ["O", 0.229, 0.1352, 0.7316], ["Al", 0.7296, 0.8714, 0.9307], ["Hf", 0.3017, 0.2785, 0.6904], ["Al", 0.455, 0.539, 0.9173], ["Hf", 0.8194, 0.3597, 0.7149], ["O", 0.2561, 0.9984, 0.5799], ["O", 0.2674, 0.8194, 0.8702], ["O", 0.5313, 0.9647, 0.8752], ["Hf", 0.9928, 0.2992, 0.8296], ["O", 0.6435, 0.6179, 0.9901], ["Hf", 0.033, 0.2987, 0.6452], ["O", 0.0819, 0.7106, 0.7111], ["Hf", 0.4308, 0.8187, 0.9009], ["O", 0.9037, 0.0307, 0.7652], ["O", 0.7307, 0.5616, 0.8646], ["O", 0.9071, 0.289, 0.7699], ["Hf", 0.2856, 0.1471, 0.8236], ["O", 0.6904, 0.2334, 0.8862], ["O", 0.353, 0.3606, 0.9802], ["O", 0.5941, 0.3864, 0.8124], ["O", 0.9644, 0.1215, 0.9523], ["O", 0.7913, 0.8314, 0.8794], ["Hf", 0.7344, 0.4023, 0.9034], ["Hf", 0.7098, 0.9386, 0.7317], ["Hf", 0.5655, 0.1284, 0.9081], ["O", 0.4601, 0.5336, 0.5999], ["O", 0.6332, 0.1158, 0.4738], ["O", 0.8061, 0.2252, 0.5143], ["O", 0.1157, 0.3113, 0.705], ["Hf", 0.2502, 0.6232, 0.6973], ["O", 0.4557, 0.8167, 0.8151], ["O", 0.9524, 0.6691, 0.5653], ["O", 0.4021, 0.5801, 0.7991], ["O", 0.1541, 0.5492, 0.9667], ["Hf", 0.869, 0.9803, 0.826], ["O", 0.7102, 0.2205, 0.6141], ["O", 0.5183, 0.9317, 0.7477], ["O", 0.4354, 0.6323, 0.6975], ["O", 0.4729, 0.1169, 0.8017], ["Al", 0.4331, 0.4247, 0.5556], ["Hf", 0.7596, 0.6479, 0.7059], ["O", 0.1306, 0.6156, 0.4712], ["O", 0.4722, 0.0536, 0.6084], ["O", 0.0301, 0.4263, 0.5049], ["O", 0.2865, 0.727, 0.5201], ["O", 0.7007, 0.0247, 0.9464], ["O", 0.2781, 0.9779, 0.7947], ["O", 0.0672, 0.4114, 0.5919], ["O", 0.0611, 0.4606, 0.806], ["O", 0.8244, 0.4393, 0.9604], ["Hf", 0.0338, 0.1532, 0.7373], ["O", 0.6929, 0.9641, 0.8019], ["O", 0.5206, 0.1925, 0.9666], ["O", 0.9549, 0.6422, 0.9075], ["O", 0.6721, 0.4978, 0.6856], ["O", 0.9901, 0.1519, 0.6024], ["O", 0.4031, 0.1919, 0.8833], ["Hf", 0.0916, 0.745, 0.8702], ["Hf", 0.9986, 0.5774, 0.6161], ["O", 0.9246, 0.1217, 0.861], ["O", 0.0492, 0.0061, 0.69], ["O", 0.6907, 0.0396, 0.6815], ["Hf", 0.3407, 0.9927, 0.7271], ["O", 0.4349, 0.3832, 0.7258], ["O", 0.3595, 0.9271, 0.9524], ["O", 0.5907, 0.8046, 0.9453], ["O", 0.8457, 0.8666, 0.9759], ["O", 0.4846, 0.4779, 0.506], ["O", 0.1956, 0.1173, 0.8838], ["O", 0.2361, 0.2549, 0.5176], ["O", 0.9087, 0.2173, 0.6877], ["O", 0.9207, 0.4427, 0.6586], ["O", 0.2769, 0.4748, 0.5538], ["O", 0.0239, 0.9143, 0.8526], ["O", 0.1701, 0.6456, 0.6276], ["Hf", 0.5757, 0.1559, 0.6516], ["O", 0.4194, 0.6666, 0.9537], ["Hf", 0.9038, 0.8433, 0.5513], ["O", 0.1549, 0.7282, 0.8051], ["O", 0.1548, 0.3461, 0.8684], ["Hf", 0.3715, 0.1298, 0.5513], ["Al", 0.5316, 0.9648, 0.8124], ["O", 0.4979, 0.6506, 0.8774], ["Hf", 0.3106, 0.6502, 0.5799], ["O", 0.2057, 0.2038, 0.6358], ["Al", 0.1487, 0.3883, 0.5405], ["Hf", 0.4908, 0.4748, 0.6651], ["Hf", 0.5218, 0.2769, 0.7678], ["Hf", 0.2765, 0.2875, 0.9162], ["O", 0.6447, 0.6475, 0.772], ["O", 0.0173, 0.8826, 0.615], ["O", 0.1861, 0.1191, 0.9731], ["O", 0.1648, 0.5776, 0.8739], ["Hf", 0.0533, 0.0317, 0.9047], ["O", 0.9934, 0.951, 0.5106], ["O", 0.8519, 0.8173, 0.727], ["O", 0.331, 0.3151, 0.8017], ["O", 0.6396, 0.6239, 0.4727], ["O", 0.2022, 0.5417, 0.7522], ["O", 0.3992, 0.7806, 0.609], ["Hf", 0.5725, 0.5609, 0.8236], ["Al", 0.8376, 0.6773, 0.868], ["Hf", 0.9826, 0.833, 0.6804], ["O", 0.5757, 0.4438, 0.9277], ["O", 0.8803, 0.6875, 0.655], ["Hf", 0.494, 0.7397, 0.7479], ["O", 0.4661, 0.2726, 0.5586], ["O", 0.9164, 0.3889, 0.8811], ["Hf", 0.0545, 0.4819, 0.9151], ["O", 0.3491, 0.4428, 0.8909], ["O", 0.2804, 0.952, 0.6646], ["O", 0.4445, 0.1386, 0.7056], ["O", 0.9373, 0.696, 0.8232], ["O", 0.3146, 0.7961, 0.7416], ["Al", 0.3703, 0.9303, 0.6161], ["O", 0.7905, 0.7869, 0.5054], ["Hf", 0.0303, 0.6132, 0.7715], ["O", 0.1264, 0.1086, 0.4693], ["O", 0.4623, 0.3031, 0.6465], ["Hf", 0.2555, 0.4768, 0.8206]]}, "structure_after_r2scan": {"lattice_angstrom": [[10.99, 0.0, 0.0], [0.0, 10.99, 0.0], [0.0, 0.0, 29.978]], "sites_fractional": [["Si", 0.0211, 0.0005, 0.4579], ["Si", 0.2117, 0.2224, 0.4587], ["Si", 0.0258, 0.5089, 0.4571], ["Si", 0.2402, 0.7084, 0.4654], ["Si", 0.5124, 0.0299, 0.4564], ["Si", 0.7405, 0.2092, 0.4606], ["Si", 0.5328, 0.5184, 0.4591], ["Si", 0.7308, 0.7274, 0.458], ["Ge", 0.1212, 0.3688, 0.4101], ["Si", 0.3743, 0.1367, 0.413], ["Ge", 0.1358, 0.858, 0.4174], ["Si", 0.3838, 0.6195, 0.4157], ["Ge", 0.6352, 0.3663, 0.4175], ["Si", 0.8787, 0.1114, 0.4134], ["Ge", 0.615, 0.8703, 0.4158], ["Si", 0.8779, 0.6225, 0.4156], ["Si", 0.9938, 0.2427, 0.366], ["Ge", 0.251, 0.9989, 0.3683], ["Si", 0.0009, 0.7467, 0.3682], ["Ge", 0.2551, 0.4997, 0.3668], ["Si", 0.502, 0.2551, 0.3672], ["Ge", 0.7463, 0.9946, 0.367], ["Si", 0.495, 0.7479, 0.367], ["Ge", 0.7535, 0.4984, 0.3677], ["Si", 0.1236, 0.1264, 0.3208], ["Si", 0.3764, 0.3736, 0.3208], ["Si", 0.1236, 0.6264, 0.3208], ["Si", 0.3764, 0.8736, 0.3208], ["Si", 0.6236, 0.1264, 0.3208], ["Si", 0.8764, 0.3736, 0.3208], ["Si", 0.6236, 0.6264, 0.3208], ["Si", 0.8764, 0.8736, 0.3208], ["Si", 0.9986, 0.0014, 0.276], ["Si", 0.2514, 0.2486, 0.276], ["Si", 0.9986, 0.5014, 0.276], ["Si", 0.2514, 0.7486, 0.276], ["Si", 0.4986, 0.0014, 0.276], ["Si", 0.7514, 0.2486, 0.276], ["Si", 0.4986, 0.5014, 0.276], ["Si", 0.7514, 0.7486, 0.276], ["Ge", 0.1236, 0.3736, 0.2301], ["Si", 0.3764, 0.1264, 0.2301], ["Ge", 0.1236, 0.8736, 0.2301], ["Si", 0.3764, 0.6264, 0.2301], ["Ge", 0.6236, 0.3736, 0.2301], ["Si", 0.8764, 0.1264, 0.2301], ["Ge", 0.6236, 0.8736, 0.2301], ["Si", 0.8764, 0.6264, 0.2301], ["Si", 0.9986, 0.2486, 0.1833], ["Ge", 0.2514, 0.0014, 0.1833], ["Si", 0.9986, 0.7486, 0.1833], ["Ge", 0.2514, 0.5014, 0.1833], ["Si", 0.4986, 0.2486, 0.1833], ["Ge", 0.7514, 0.0014, 0.1833], ["Si", 0.4986, 0.7486, 0.1833], ["Ge", 0.7514, 0.5014, 0.1833], ["Si", 0.1236, 0.1264, 0.1375], ["Si", 0.3764, 0.3736, 0.1375], ["Si", 0.1236, 0.6264, 0.1375], ["Si", 0.3764, 0.8736, 0.1375], ["Si", 0.6236, 0.1264, 0.1375], ["Si", 0.8764, 0.3736, 0.1375], ["Si", 0.6236, 0.6264, 0.1375], ["Si", 0.8764, 0.8736, 0.1375], ["Si", 0.9947, 0.0066, 0.0908], ["Si", 0.2458, 0.2508, 0.0954], ["Si", 0.9969, 0.5046, 0.0904], ["Si", 0.2459, 0.7536, 0.0898], ["Si", 0.5006, 0.0016, 0.0935], ["Si", 0.7493, 0.2511, 0.0904], ["Si", 0.4956, 0.5047, 0.0934], ["Si", 0.7526, 0.7529, 0.0896], ["Ge", 0.11, 0.3566, 0.048], ["Si", 0.3798, 0.1366, 0.0525], ["Ge", 0.1165, 0.8852, 0.04], ["Si", 0.3829, 0.6359, 0.0466], ["Ge", 0.6174, 0.3794, 0.0451], ["Si", 0.8888, 0.1452, 0.0421], ["Ge", 0.6108, 0.8717, 0.0441], ["Si", 0.8906, 0.6431, 0.0399], ["Si", 0.0456, 0.2172, 0.9842], ["Ge", 0.2655, 0.0177, 0.0015], ["Si", 0.9769, 0.8086, 0.9822], ["Ge", 0.2331, 0.5033, 0.0119], ["Si", 0.4575, 0.2838, 0.0036], ["Ge", 0.7476, 0.0121, 0.0038], ["Si", 0.5256, 0.7231, 0.9902], ["Ge", 0.7454, 0.5183, 0.0025], ["Hf", 0.8124, 0.1466, 0.5686], ["Hf", 0.1104, 0.0386, 0.6246], ["Al", 0.2898, 0.8108, 0.8056], ["O", 0.0702, 0.3282, 0.9459], ["O", 0.8641, 0.5516, 0.7413], ["O", 0.6284, 0.8052, 0.6968], ["O", 0.4313, 0.0145, 0.5023], ["O", 0.6641, 0.301, 0.7445], ["O", 0.7824, 0.9747, 0.5717], ["O", 0.0558, 0.8536, 0.9361], ["O", 0.0897, 0.1636, 0.8016], ["O", 0.284, 0.4626, 0.6677], ["O", 0.2241, 0.1414, 0.7367], ["Al", 0.7148, 0.8797, 0.9299], ["Hf", 0.2936, 0.2796, 0.6904], ["Al", 0.437, 0.55, 0.9191], ["Hf", 0.8112, 0.3717, 0.719], ["O", 0.2347, 1.0, 0.5763], ["O", 0.2598, 0.8142, 0.8689], ["O", 0.4996, 0.9697, 0.8723], ["Hf", 0.9879, 0.3025, 0.8318], ["O", 0.6382, 0.6296, 0.9846], ["Hf", 0.0187, 0.3039, 0.6451], ["O", 0.0717, 0.7174, 0.7107], ["Hf", 0.4079, 0.8347, 0.9086], ["O", 0.8738, 0.0428, 0.7633], ["O", 0.7086, 0.5934, 0.862], ["O", 0.9098, 0.2987, 0.7706], ["Hf", 0.2709, 0.1566, 0.8247], ["O", 0.665, 0.2398, 0.8792], ["O", 0.3464, 0.3696, 0.9797], ["O", 0.5803, 0.4264, 0.8267], ["O", 0.9672, 0.1185, 0.9533], ["O", 0.7681, 0.8504, 0.8759], ["Hf", 0.7019, 0.4174, 0.8898], ["Hf", 0.7008, 0.9647, 0.7306], ["Hf", 0.5482, 0.1331, 0.9055], ["O", 0.4489, 0.5298, 0.5982], ["O", 0.6279, 0.1148, 0.4711], ["O", 0.8023, 0.2282, 0.5097], ["O", 0.1059, 0.3092, 0.7046], ["Hf", 0.239, 0.6268, 0.6957], ["O", 0.4609, 0.8017, 0.8067], ["O", 0.9419, 0.6732, 0.5635], ["O", 0.3794, 0.5723, 0.8045], ["O", 0.1242, 0.5596, 0.9721], ["Hf", 0.8457, 0.9912, 0.8258], ["O", 0.6913, 0.2186, 0.6056], ["O", 0.5025, 0.9504, 0.7434], ["O", 0.4251, 0.6377, 0.6936], ["O", 0.4696, 0.1388, 0.802], ["Al", 0.4215, 0.4186, 0.5544], ["Hf", 0.7482, 0.6595, 0.7048], ["O", 0.1257, 0.6146, 0.468], ["O", 0.4548, 0.041, 0.5996], ["O", 0.0184, 0.43, 0.5027], ["O", 0.2795, 0.7243, 0.5182], ["O", 0.6895, 0.0344, 0.9442], ["O", 0.3043, 0.977, 0.7986], ["O", 0.0541, 0.4136, 0.5902], ["O", 0.0581, 0.4605, 0.8058], ["O", 0.8116, 0.4637, 0.9504], ["Hf", 0.021, 0.1604, 0.738], ["O", 0.6697, 0.9722, 0.8002], ["O", 0.5084, 0.2003, 0.9637], ["O", 0.9258, 0.6716, 0.9109], ["O", 0.6639, 0.5076, 0.6832], ["O", 0.9742, 0.1586, 0.6018], ["O", 0.3839, 0.203, 0.8843], ["Hf", 0.0807, 0.7437, 0.87], ["Hf", 0.9869, 0.5815, 0.6147], ["O", 0.9084, 0.128, 0.8612], ["O", 0.0388, 0.0151, 0.6903], ["O", 0.6665, 0.0712, 0.6823], ["Hf", 0.3238, 0.997, 0.7235], ["O", 0.4334, 0.3755, 0.7253], ["O", 0.34, 0.9458, 0.9553], ["O", 0.5743, 0.819, 0.9462], ["O", 0.8385, 0.8741, 0.972], ["O", 0.4802, 0.4684, 0.505], ["O", 0.1847, 0.0995, 0.8843], ["O", 0.2213, 0.2554, 0.5149], ["O", 0.8926, 0.2288, 0.6886], ["O", 0.9146, 0.4514, 0.6585], ["O", 0.2663, 0.4719, 0.551], ["O", 0.9976, 0.9111, 0.8507], ["O", 0.1594, 0.644, 0.6256], ["Hf", 0.5508, 0.152, 0.64], ["O", 0.4051, 0.6783, 0.9566], ["Hf", 0.894, 0.8472, 0.5491], ["O", 0.1521, 0.7224, 0.8059], ["O", 0.1597, 0.3178, 0.8622], ["Hf", 0.3535, 0.1213, 0.545], ["Al", 0.5021, 0.9737, 0.8088], ["O", 0.4723, 0.6688, 0.8804], ["Hf", 0.3013, 0.6454, 0.5781], ["O", 0.1916, 0.2069, 0.6357], ["Al", 0.1348, 0.3894, 0.5389], ["Hf", 0.483, 0.4769, 0.665], ["Hf", 0.5114, 0.3107, 0.7809], ["Hf", 0.2563, 0.2899, 0.9197], ["O", 0.6262, 0.6566, 0.7641], ["O", 0.0014, 0.8902, 0.614], ["O", 0.1886, 0.1546, 0.975], ["O", 0.1183, 0.5672, 0.8795], ["Hf", 0.0359, 0.0284, 0.9028], ["O", 0.9855, 0.9538, 0.5083], ["O", 0.839, 0.8337, 0.7241], ["O", 0.3217, 0.3249, 0.8024], ["O", 0.6339, 0.6219, 0.4724], ["O", 0.1893, 0.5439, 0.7483], ["O", 0.3838, 0.7785, 0.6072], ["Hf", 0.5472, 0.6096, 0.8241], ["Al", 0.823, 0.6982, 0.8666], ["Hf", 0.9723, 0.839, 0.6799], ["O", 0.5613, 0.4552, 0.9256], ["O", 0.8717, 0.6943, 0.654], ["Hf", 0.4903, 0.7595, 0.7378], ["O", 0.4454, 0.2635, 0.5583], ["O", 0.8957, 0.4031, 0.8763], ["Hf", 0.9969, 0.501, 0.9269], ["O", 0.3225, 0.4557, 0.8949], ["O", 0.2585, 0.9474, 0.6611], ["O", 0.4139, 0.1249, 0.6897], ["O", 0.9307, 0.6934, 0.8235], ["O", 0.3032, 0.8005, 0.7392], ["Al", 0.3476, 0.9269, 0.6122], ["O", 0.7839, 0.79, 0.5025], ["Hf", 0.0254, 0.6133, 0.7711], ["O", 0.1241, 0.1053, 0.4657], ["O", 0.4595, 0.308, 0.6444], ["Hf", 0.2391, 0.4766, 0.8288]]}, "definitions": "The barrier for holes is the channel's valence edge less the insulator's, and that for electrons is the insulator's conduction edge less the channel's. By our own rule, the glass's valence edge passes over one filled level for every 20 anions, which in oxides usually puts it 0.2 to 0.7 eV under the highest, and with nitrogen can put it further. Its conduction edge passes over up to as many empty levels that are spread over fewer than ten atoms.", "run_times": ["r²SCAN and HSE06 on the channel's crystal in our DFT code (8 atoms): 120 s on 16 vCPUs (Intel Xeon).", "melt, quench and vibrations of the glass with PET-MAD, 6 runs (116 atoms): 1,861 to 2,797 s each on 4 vCPUs (AMD EPYC).", "r²SCAN relaxation of the glass in our DFT code, 6 runs (116 atoms): 190 to 754 s each on 16 vCPUs (AMD EPYC, Intel Xeon).", "levels of the glass in our DFT code, once with HSE06 and twice with dielectric-dependent PBE0, 6 runs (116 atoms): 586 to 992 s each on 16 vCPUs (AMD EPYC, Intel Xeon).", "melt and quench of the insulator on the channel with PET-MAD, 10 runs (220 atoms): 552 to 1,518 s each on 16 vCPUs (AMD EPYC, Intel Xeon).", "r²SCAN relaxation of the stack in our DFT code, 10 runs (220 atoms): 154 to 469 s each on 16 vCPUs (AMD EPYC, Intel Xeon)."]}